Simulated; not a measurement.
{"formula": "LiBrO4·3H2O", "space_group": "P6_3mc", "property": "orbital make-up of the electronic states", "method": {"name": "r²SCAN+rVV10, with Löwdin's projections of the states", "program": "our DFT code", "known_error": "In our tests on 61 crystals, our DFT code and VASP agreed within 0.05 eV on a centre and 1 point on a share nine times in ten, but another choice of orbitals often changes a share by 10 to 60% of itself, and typically moves a centre by 0.1 eV, or by 0.3 for an early metal's d and 0.7 for a metal's p."}, "notes": ["Our DFT code projects the states on free atoms' orbitals, made orthogonal by Löwdin's method, and our own script averages over energy, so counts and shares are approximate.", "A shell's centre is the mean energy of the middle 80% of its filled states, over all its element's atoms, and its marks are the means around their 10% and 90% points. Its count includes its share of the bonds, so a formally empty shell has one too.", "What a shell has below the lowest energy that is counted, as in the 2s bands of N, O and F, is left out, so its count can be short.", "Energies are from the valence-band top, and states are counted down to −12 eV. A shell may have gaps between its marks, so its centre is a mean and needn't be a level. Weight in a distant band can pull a mark far out, and the centre too.", "The shares of the highest filled and the lowest empty state are means over any states that are degenerate with them. Those within 0.3 eV can differ, since a flatter band nearby can outweigh that state.", "These states are calculated without spin–orbit coupling, which would split Br 4p.", "The remaining notes are on the crystal's structure and ground state.", "The gap in r²SCAN+rVV10 is typically 20 to 30% too narrow, by our tests."], "caution": "Some of these results are doubtful; see the notes after them.", "structure": {"cell": {"a": 7.719, "c": 5.309}, "sites": [["Li", "2a", 0, 0, 0], ["H", "12d", 0.0652, 0.3301, 0.2463], ["Br", "2b", "1/3", "2/3", 0.7861], ["O", "2b", "1/3", "2/3", 0.0908], ["O", "6c", 0.1209, 0.8791, 0.2498], ["O", "6c", 0.4475, 0.5525, 0.6802]], "relaxed_in": "r²SCAN+rVV10", "starting_structure": "a measured one from the Crystallography Open Database"}, "values": {"filled_shells": {"H 1s": {"electrons_per_atom": 0.4, "centre_eV": -6.05, "lower_mark_eV": -6.8, "upper_mark_eV": -3.3}, "Br 4p": {"electrons_per_atom": 1.7, "centre_eV": -6.26, "lower_mark_eV": -6.8, "upper_mark_eV": -4.6}, "O 2p": {"electrons_per_atom": 4.9, "centre_eV": -2.46, "lower_mark_eV": -6.5, "upper_mark_eV": -0.4}}, "shares_within_0.3_eV_of_the_valence_band_top_percent": {"O 2p": 99, "the rest": 1}, "shares_within_0.3_eV_of_the_conduction_band_bottom_percent": {"O 2p": 51, "H 1s": 8, "the rest": 40}, "shares_of_the_highest_filled_state_percent": {"O 2p": 99, "the rest": 1}, "shares_of_the_lowest_empty_state_percent": {"O 2p": 47, "H 1s": 9, "the rest": 43}}, "ground_state": {"method": "r²SCAN+rVV10", "program": "our DFT code", "energy_above_hull_meV_per_atom": 93, "magnetic_order": "none"}, "notes_on_the_results": {"notes": ["The rest of the states lies in shells that aren't named, such as most elements' outer s, or in no orbital, as between the atoms. At the conduction-band bottom it is so large that the named shells are a poor description. Most metals' empty p shells aren't projected on, so their neighbours' counts and shares take in part of that weight.", "The remaining notes are on the crystal's structure and ground state.", "Its volume ends 7% smaller than in the measured structure from which it began. The calculation leaves out thermal and zero-point expansion."]}, "run_times": {"this_property": ["Our DFT code, r²SCAN+rVV10 single point with density of states (30 atoms, 80 k-points, 891-point k-mesh for the density of states): 26 s on 16 vCPUs (AMD EPYC)."]}}